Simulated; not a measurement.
{"formula": "TmMoO4F", "space_group": "P2_1/c", "property": "dielectric response", "method": {"name": "r²SCAN perturbation theory, at 0 K", "program": "our DFT code", "known_error": "In our tests against measurements, in r²SCAN, electronic permittivities under 5, in transition metals' compounds, were typically 10% off (4 crystals), and static ones under 20 were 4% off (85, mostly measured at room temperature); in oxides with 4f in the core, three electronic ones were within 7% and four static ones under 30 were 1 to 22% off."}, "notes": ["The indices and the reflectance, at normal incidence, hold well below the gap and above the vibrations, and the polarisability is by Clausius and Mossotti's relation. A single permittivity is a mean over directions, and the single index and the reflectance follow from the mean electronic permittivity. The principal indices are listed lowest first, and the birefringence is their spread.", "Tensors have x along a and y in the plane of a and b, and a Born tensor is that of the atom at its site's listed position, with a row for each direction of the field. An element's sites are numbered in the structure's order.", "The listed frequencies are harmonic, at Γ and transverse, with each degenerate set given once. Stability away from Γ wasn't calculated.", "The remaining notes are on the crystal's structure and ground state.", "Tm is calculated as trivalent, with its 4f electrons held in the core, so their moment and levels are left out. Its PAW file is pslibrary's, regenerated with an added f projector that was set by agreement with VASP.", "Tm's empty 4f level may really lie below the conduction band, and narrow the gap.", "The gap in r²SCAN is usually too narrow, unless a real 4f level lies inside it."], "values": {"static_permittivity": 9.96, "electronic_permittivity": 3.53, "ionic_permittivity": 6.43, "refractive_index": 1.88, "principal_refractive_indices": [1.86, 1.868, 1.91], "birefringence": 0.05, "reflectance_below_the_gap": 0.093, "electronic_polarisability_Å3_per_formula_unit": 10.3, "static_permittivity_tensor": [[10.4, 0, 1.1], [0, 8.98, 0], [1.1, 0, 10.5]], "electronic_permittivity_tensor": [[3.46, 0, -0.01], [0, 3.65, 0], [-0.01, 0, 3.49]], "born_charges_e": [{"site": "Tm", "mean": 4.41, "tensor": [[4.4, 0, -0.13], [0.51, 4.47, 0.05], [0.02, -0.04, 4.36]]}, {"site": "Mo", "mean": 4.36, "tensor": [[4.13, -0.04, 0.09], [-0.2, 4.64, 0.02], [-0.06, -0.17, 4.32]]}, {"site": "O1", "mean": -2.04, "tensor": [[-2.63, -1.12, 0.59], [-1.17, -1.87, 0.08], [0.63, 0.37, -1.6]]}, {"site": "O2", "mean": -1.58, "tensor": [[-1.82, -0.24, -1.31], [-0.13, -0.84, -0.04], [-1.26, -0.24, -2.09]]}, {"site": "O3", "mean": -1.83, "tensor": [[-0.91, -0.88, -0.06], [-0.84, -3.58, -0.58], [-0.12, -0.77, -1.0]]}, {"site": "O4", "mean": -1.99, "tensor": [[-1.83, 0.97, 0.7], [0.92, -1.74, -0.76], [0.58, -0.88, -2.39]]}, {"site": "F", "mean": -1.34, "tensor": [[-1.34, 0.18, 0.13], [0.24, -1.07, -0.04], [0.2, 0, -1.59]]}], "infrared_active_frequencies_cm-1": [50, 59, 105, 112, 120, 138, 145, 156, 160, 166, 175, 200, 210, 215, 233, 247, 254, 283, 290, 293, 320, 321, 344, 356, 369, 381, 389, 430, 432, 477, 482, 730, 731, 765, 818, 867, 922, 953, 961], "permittivity_that_each_adds": [0.01, 0.0, 0.06, 0.05, 0.36, 0.06, 0.96, 0.03, 1.36, 0.44, 0.5, 0.39, 0.0, 0.0, 0.22, 0.02, 0.07, 0.03, 0.17, 0.04, 0.06, 0.2, 0.02, 0.08, 0.07, 0.0, 0.01, 0.08, 0.01, 0.04, 0.05, 0.41, 0.0, 0.26, 0.04, 0.18, 0.1, 0.01, 0.03], "other_optical_frequencies_cm-1": [85, 95, 100, 105, 114, 125, 126, 127, 151, 153, 167, 170, 170, 182, 201, 216, 222, 240, 251, 251, 295, 296, 322, 323, 333, 353, 368, 384, 394, 403, 432, 433, 441, 446, 776, 777, 817, 825, 870, 948, 960, 997], "highest_polar_longitudinal_frequency_cm-1": 998}, "structure": {"cell": {"a": 5.141, "b": 12.136, "c": 6.556, "beta": 113.25}, "sites": [["Tm", "4e", 0.1389, 0.0503, 0.3009], ["Mo", "4e", 0.4223, 0.1439, 0.8713], ["O", "4e", 0.1897, 0.0648, 0.9628], ["O", "4e", 0.2588, 0.6537, 0.4025], ["O", "4e", 0.3082, 0.2211, 0.2949], ["O", "4e", 0.4985, 0.0689, 0.6623], ["F", "4e", 0.042, 0.5983, 0.9625]], "relaxed_in": "r²SCAN", "starting_structure": "a calculated one from the Materials Project"}, "ground_state": {"method": "r²SCAN", "program": "our DFT code", "energy_above_hull_meV_per_atom": 0, "magnetic_order_without_4f_moments": "none"}, "notes_on_the_results": {"notes": ["Of the 6.43 that the ions add to the mean permittivity, 1.36 comes from the vibration at 160 cm⁻¹ (kinetic energy 35% Tm, 33% Mo and 26% O) and 0.96 from that at 145 cm⁻¹ (38% Tm, 33% O and 26% Mo). The lowest vibration that adds 0.1 or more is at 120 cm⁻¹ (45% F, 21% Mo, 19% Tm and 14% O), and adds 0.36. The polar vibrations' mean frequency, weighted by what each adds and taken over inverse squares, is 183 cm⁻¹.", "The lowest optical vibration's kinetic energy is 55% Tm, 25% Mo and 14% O, and the highest one's 86% O and 14% Mo.", "The structure's symmetry forbids piezoelectricity."]}, "run_times": {"this_property": ["Our DFT code, r²SCAN DFPT Γ-point phonons, permittivity and Born charges with their ground state (28 atoms, 24 k-points): 17 min on 16 vCPUs (Intel Xeon)."]}}